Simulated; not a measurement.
{"material": "amorphous Fe₆₅Ni₁₉B₁₆", "nominal_atomic_percent": {"B": 16.0, "Fe": 65.0, "Ni": 19.0}, "how_its_cells_were_made": "The learned potential PET-OMat-S 1.0 cooled 4 melts of about 100 atoms (starting temperature 2600 to 3100 K) at 72 to 84 K/ps, with its pressure corrected to DFT's, to 45% of their starting temperature, and then to 300 K in a few ps. VASP, in r²SCAN at one k-point, with collinear spin from a ferromagnetic start, then relaxed each glass's atoms and volume at 0 K. So fast a quench leaves more disorder than a real glass has, and the composition may really crystallise or unmix.", "cell": "Number 2 of 4. One cell's values scatter about the glass's.", "atoms_in_the_cell": {"B": 16, "Fe": 65, "Ni": 19}, "structure": {"method": "A learned potential's quench, relaxed in r²SCAN by VASP.", "cubic_cell_side_angstrom": 10.22, "positions_angstrom": {"B": [[9.51, 0.03, 2.07], [6.21, 1.57, 0.3], [1.55, 7.32, 7.85], [3.97, 2.47, 2.45], [3.43, 4.46, 7.54], [9.2, 6.29, 8.85], [2.7, 8.84, 1.32], [8.22, 2.65, 3.41], [0.74, 9.8, 5.32], [5.58, 5.01, 2.58], [3.25, 7.21, 5.06], [0.27, 5.61, 5.28], [6.29, 6.31, 5.16], [9.81, 2.33, 4.45], [8.95, 4.67, 5.45], [5.97, 2.52, 8.68]], "Fe": [[4.75, 8.12, 9.69], [7.17, 9.7, 2.63], [3.37, 6.25, 8.62], [7.68, 7.86, 9.0], [7.47, 5.72, 2.31], [4.57, 2.76, 0.21], [4.44, 5.58, 6.01], [7.87, 1.1, 9.15], [0.22, 1.89, 2.5], [1.08, 0.03, 0.86], [1.74, 1.37, 6.88], [8.95, 8.13, 2.53], [9.93, 2.07, 0.2], [9.87, 4.26, 3.63], [3.66, 4.46, 1.96], [2.02, 1.78, 9.29], [4.69, 6.52, 3.55], [4.6, 3.91, 4.09], [2.3, 8.47, 9.46], [8.76, 3.82, 1.67], [2.89, 4.29, 9.88], [7.9, 1.45, 1.58], [4.81, 0.45, 6.29], [1.53, 3.76, 8.02], [2.86, 0.38, 2.67], [1.04, 4.63, 1.44], [0.34, 6.52, 3.14], [8.64, 9.48, 7.53], [8.24, 2.81, 5.65], [9.52, 4.78, 7.38], [3.9, 1.62, 4.48], [5.31, 4.48, 8.42], [3.87, 2.46, 7.95], [6.06, 9.17, 7.73], [1.16, 7.63, 5.18], [3.61, 0.22, 0.23], [9.79, 7.08, 7.0], [6.79, 7.72, 3.74], [9.42, 4.32, 9.66], [8.79, 0.68, 3.9], [0.93, 7.76, 1.21], [10.16, 8.13, 9.17], [2.81, 9.53, 5.21], [5.32, 5.51, 0.49], [8.61, 6.46, 4.66], [1.37, 1.34, 4.59], [7.05, 9.82, 5.35], [4.74, 8.6, 1.84], [3.35, 8.0, 7.06], [8.78, 9.43, 0.39], [5.26, 0.88, 2.09], [2.35, 5.48, 4.13], [1.06, 5.95, 9.38], [4.96, 9.57, 3.97], [6.87, 7.61, 1.09], [7.43, 7.64, 6.39], [7.03, 4.38, 4.23], [9.13, 6.47, 0.72], [6.12, 3.16, 2.15], [1.92, 5.72, 6.59], [9.16, 8.74, 5.01], [3.05, 6.62, 1.0], [5.61, 3.18, 6.26], [7.09, 3.46, 0.01], [2.17, 3.21, 3.48]], "Ni": [[9.63, 0.87, 6.18], [1.05, 9.15, 7.16], [5.26, 0.76, 8.83], [3.21, 10.15, 8.0], [2.96, 3.43, 5.85], [6.42, 1.7, 4.24], [9.81, 2.43, 7.98], [5.64, 6.81, 7.87], [5.17, 7.98, 5.65], [0.56, 3.5, 5.75], [6.39, 9.77, 0.26], [7.32, 5.59, 9.19], [7.18, 5.21, 6.55], [2.27, 2.38, 1.25], [0.19, 0.29, 8.85], [2.68, 7.99, 3.17], [0.73, 9.46, 3.31], [6.97, 1.26, 6.98], [7.63, 3.37, 7.98]]}}, "density": {"method": "The volume that VASP's r²SCAN gave after the learned potential's quench.", "known_error": "Against 31 measured amorphous metals it was 3% high on average, and its root-mean-square error in a change was 9%.", "g_per_cm3": 7.65}}